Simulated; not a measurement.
{"formula": "Cs2SrTiCl6", "space_group": "Fm-3m", "property": "effective masses", "method": {"name": "r²SCAN+U+rVV10 without spin–orbit coupling or phonons, as the bare bands' conductivity masses, averaged over each edge's carriers at 300 K", "program": "The DFT code and BoltzTraP2 26.3.1"}, "notes": ["The distance to the next band is the least at one k-point, among the states within 0.1 eV of the edge.", "The masses are averaged over magnetic domains.", "The moments are held in their order, which a real crystal may have lost at 300 K. Another order, even of nearly the same energy, can halve or double a heavy mass.", "These masses can depend strongly on the U, and with the same U two codes differed by a quarter in one of our tests. Real carriers in such a crystal may hop as small polarons, which are left out.", "The remaining notes are on the crystal's structure and ground state.", "In our tests on five chlorides and bromides, the gap in r²SCAN with a U was up to 1.5 eV too narrow.", "r²SCAN+U+rVV10 can choose the wrong magnetic order, or give one to a crystal that really has none."], "caution": "Some of these results are doubtful; see the notes after them.", "values": {"electron_mass_mₑ": 2.8, "electron_density_of_states_mass_mₑ": 2.2, "effective_density_of_conduction_states_at_300_K_per_cm3": 7.9e+19, "distance_to_the_next_conduction_band_of_its_spin_eV": 0.7, "hole_mass_mₑ": 14, "hole_density_of_states_mass_mₑ": 9.1, "effective_density_of_valence_states_at_300_K_per_cm3": 6.9e+20, "distance_to_the_next_valence_band_of_its_spin_eV": 0.0}, "structure": {"cell": {"a": 10.708}, "sites": [["Cs", "8c", 0.25, 0.25, 0.25], ["Sr", "4a", 0, 0, 0], ["Ti", "4b", 0.5, 0.5, 0.5], ["Cl", "24e", 0.2625, 0, 0]], "relaxed_in": "r²SCAN+U+rVV10 (U = 1.4 eV on Ti)", "starting_structure": "a calculated one from the Alexandria database"}, "ground_state": {"method": "r²SCAN+U+rVV10", "program": "dft", "energy_above_hull_meV_per_atom": 11, "magnetic_order": "antiferromagnetic"}, "notes_on_the_results": {"notes": ["The magnetic cell is twice as large as the crystal's primitive cell. That folds the bands, so the next band can be the same one, brought from another wavevector.", "A check of the slopes at some points suggests that the interpolation makes the holes about 9% too heavy.", "The remaining notes are on the crystal's structure and ground state.", "The spins lie 7.6 Å or more apart and hardly couple, so they would be paramagnetic at all but the lowest temperatures."], "on_the_method": {"known_error": "We have no test on magnets or on bands as narrow as its holes', whose masses depend strongly on the functional and the U, and whose real carriers often hop as small polarons."}}, "run_times": {"this_property": ["r²SCAN+U+rVV10 single point with band energies, 5 runs (20 atoms, 64 k-points, spin-polarised): from 41 s (bands at 33 k-points) to 2.2 min (bands at 320 k-points) on 16 vCPUs (Intel Xeon), summing to 7.6 min.", "BoltzTraP2, band interpolation and Boltzmann transport (20 atoms, 6 bands, 217 irreducible k-points): 3 s on 4 vCPUs (Intel Xeon).", "Together these used 2.0 vCPU-hours."]}}